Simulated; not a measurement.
{"formula": "Ca5(BO3)3F", "space_group": "Cm", "property": "point defect", "of": {"defect": "Ca vacancy", "site": ["Ca", "4b", 0.112, 0.3824, 0.2933]}, "method": {"name": "DD-RSH-CAM supercell at one k-point, with the atoms held where r²SCAN left them after a search in PBEsol, and corrected for its size", "program": "VASP 6.6.1, with our DFT code for the band gap and the permittivities, and pydefect 0.10.1 for the correction"}, "notes": ["Each charge's spin was chosen at a k-point that splits degenerate levels, and in PBEsol unless another came close there, so a higher one may be the true one. Only the nearest neighbours are listed, so longer bonds may be left out.", "The remaining notes are on the crystal's structure and ground state.", "The gap in r²SCAN is typically 20 to 30% too narrow, by our tests."], "caution": "Some of these results are doubtful; see the notes after them.", "values": {"host_band_gap_eV": 8.36, "stable_charges": [2, 1, -2], "further_charges_may_be_stable": true, "transition_levels": [{"charges": "+2/+1", "above_valence_band_eV": 1.59, "below_conduction_band_eV": 6.76}, {"charges": "+1/-2", "above_valence_band_eV": 2.84, "below_conduction_band_eV": 5.52}]}, "structure": {"cell": {"a": 8.122, "b": 16.041, "c": 3.534, "beta": 100.77}, "sites": [["Ca", "2a", 0, 0, 0], ["Ca", "4b", 0.112, 0.3824, 0.2933], ["Ca", "4b", 0.235, 0.1783, 0.6357], ["B", "2a", 0.3542, 0, 0.6758], ["B", "4b", 0.4194, 0.304, 0.0495], ["O", "2a", 0.1822, 0, 0.5869], ["O", "4b", 0.0569, 0.1453, 0.06], ["O", "4b", 0.2639, 0.3272, 0.8476], ["O", "4b", 0.4321, 0.2282, 0.2368], ["O", "4b", 0.4413, 0.0742, 0.7212], ["F", "2a", 0.7952, 0, 0.3928]], "relaxed_in": "r²SCAN", "starting_structure": "a measured one from the Crystallography Open Database"}, "ground_state": {"method": "r²SCAN", "program": "our DFT code", "energy_above_hull_meV_per_atom": 4, "magnetic_order": "none"}, "notes_on_the_results": {"notes": ["Charges from +2 to −2 were calculated, in a supercell of 72 atoms whose images lie 9.7 Å apart. There, at one mean-value k-point, away from Γ, VASP relaxed 44 defect structures with PBEsol, and then, with r²SCAN, the best at each charge that the defect held. A relaxation stops, often at its first step in the second functional, once it is predicted to gain under 4 meV more in the first or 8 meV in the second, and that gain is counted. One that runs out of steps may have up to 50 meV left. The size correction (after Kumagai and Oba) uses a static permittivity of 7.2 to 14.9 by axis. Of three sites it is on the one that is lowest at a charge of −2, by 0.18 and 0.26 eV in PBEsol. Its other charges were started only there, and on another site its levels may differ.", "VASP then ran DD-RSH-CAM on six of the defect's structures and on the perfect cell, with the atoms held. Those are the states that were stable in r²SCAN or might become so, and the hybrid hasn't tested any other charge. The valence-band top is the perfect cell's highest level, moved by r²SCAN's step from its k-point to the true top, and the gap of 8.4 eV is DD-RSH-CAM's by our DFT code. DD-RSH-CAM's share of exact exchange falls from 100% at short range to 36% at long range, which is the inverse of the crystal's electronic permittivity, and is half way between at 0.3 Å.", "As the Fermi level rises through the gap, the defect's charge goes from +2 to +1, then −2. (+2/+1) lies 1.59 eV above the valence-band top and 6.76 eV below the conduction-band bottom. (+1/−2) lies 2.84 eV above the valence-band top and 5.52 eV below the conduction-band bottom. It takes more than one electron at once (negative U), and there the charge 0 lies 0.83 eV higher and −1 lies 0.05 eV higher.", "Counting from the valence-band top, the study from r²SCAN's energies, in HSE06's gap of 6.0 eV, has (+2/+1) at 0.12 eV; (+1/−1) unsettled at 0.70 eV; (−1/−2) at 1.93 eV. That puts (+2/+1) 5.92 eV and (−1/−2) 4.11 eV below HSE06's conduction-band bottom. That study's energy at a charge of −1 isn't plain r²SCAN's, whose self-interaction tends to spread a carrier. The trapped hole's energy is taken from its orbital, as calculated in the same structure without that carrier. Not all of that study's levels are settled.", "At a charge of −2, its 5 nearest O (at first 2.28 to 2.35 Å away) move by 0.2 to 0.6 Å outwards, and its nearest F (at first 2.39 Å away) moves about 0.25 Å outwards. At a charge of +1, with one unpaired electron and 78% of the atoms' spin on one O, one O atom nearby moves 1.9 Å, and then has 1 O at 1.35 Å, while one other O atom moves 1.0 Å. At a charge of +2, with two unpaired electrons and 98% of the atoms' spin on two O, one O atom nearby moves 1.8 Å towards the site, and then has 1 O at 1.23 Å, while one other O atom moves 1.0 Å.", "At a charge of +2, DD-RSH-CAM leaves a force of 4.5 eV/Å, net of any in the perfect cell, on an atom, so that state might gain up to some tenths of an eV by relaxing. With self-interaction taken out, the study in r²SCAN traps a hole 1.93 eV from the valence-band top, at a charge of −1. Methods can differ by half an eV or more on such a carrier, even on one structure.", "At a charge of 0 at least one starting structure didn't settle, or rearranged the whole cell, and is left out. At a charge of 0 or above, the vacancy's holes can bond the anions around it in many ways. So further starting structures brought those anions together, or moved one towards the empty site. The most promising new structures, if any, were also relaxed in r²SCAN, and count where it finds them clearly lower. A still lower one isn't ruled out.", "In the study in r²SCAN, the last hole at a charge of +2 is bound hardly more deeply, if at all, than one that traps itself in the perfect crystal, which gains 1.04 eV with its self-interaction avoided. So it may belong or pass to the host, and that charge may not be stable. In our tests on nine oxides of Zn, Cd or main-group metals, DD-RSH-CAM's gap was always wider than the measured one, by 0.7 eV on average. So this gap may be too wide, and levels may lie nearer one edge or both than is given."], "on_the_method": {"known_error": "This sort of defect wasn't checked systematically, but donors' levels deeper than 0.1 eV were 0.4 eV from measured ones on average, and anion vacancies' 0.2 eV."}}, "run_times": {"this_property": ["Our DFT code, r²SCAN DFPT permittivity and Born charges with their ground state (18 atoms, 48 k-points, further k-points of its own for the field's response): 16 s on 16 vCPUs (AMD EPYC).", "Our DFT code, RPA@r²SCAN dielectric matrix at one q-point with its ground state (18 atoms, 3 k-points, 943 empty bands, 150 eV screening cutoff): 42 s on 16 vCPUs (AMD EPYC).", "Our DFT code, DD-RSH-CAM single point (18 atoms, 24 k-points): 28 s on 16 vCPUs (AMD EPYC).", "Our DFT code, DD-RSH-CAM's screened stand-in single point with band energies (18 atoms, 24 k-points, bands at 1 k-point): 34 s on 16 vCPUs (AMD EPYC).", "Our DFT code, r²SCAN single point (18 atoms, 48 k-points): 20 s on 4 vCPUs (Intel Xeon).", "Our DFT code, HSE06 single point with band energies (18 atoms, 24 k-points, bands at 1 k-point): 33 s on 16 vCPUs (AMD EPYC).", "Our DFT code, r²SCAN single point with band energies (18 atoms, 81 k-points, bands at 4 k-points): 35 s on 4 vCPUs (Intel Xeon).", "Our DFT code, r²SCAN DFPT Γ-point phonons, permittivity and Born charges with their ground state (18 atoms, 48 k-points, further k-points of its own for the field's response): 5 s on one H100 GPU.", "pydefect, finite-size charge corrections, 47 runs: 2 to 4 s each on 4 vCPUs, summing to 1.9 min.", "Its runs, timed or not, include those on the perfect crystal, and the semilocal search for the defect's structures."]}}